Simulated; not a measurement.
{"formula": "Cs3In2F9", "space_group": "P-3m1", "property": "effective masses", "method": {"name": "r²SCAN without spin–orbit coupling or phonons, as the bare bands' conductivity masses, averaged over each edge's carriers at 300 K", "program": "The DFT code and BoltzTraP2 26.3.1", "known_error": "We have no test on bands as narrow as its holes', whose masses depend strongly on the functional, and whose real carriers often hop as small polarons, while in our tests the electrons' masses of 12 semiconductors were 8% off HSE06's."}, "notes": ["A carrier's mass is the harmonic mean over directions.", "The distance to the next band is the least at one k-point, among the states within 0.1 eV of the edge.", "Spin–orbit coupling on its heavy atoms can change the masses markedly.", "The remaining notes are on the crystal's structure and ground state.", "The gap of a halide in r²SCAN is typically 25 to 35% too narrow, by our tests."], "structure": {"cell": {"a": 6.269, "c": 8.119}, "sites": [["Cs", "1a", 0, 0, 0], ["Cs", "2d", "1/3", "2/3", 0.3736], ["In", "2d", "1/3", "2/3", 0.8499], ["F", "3e", 0.5, 0, 0], ["F", "6i", 0.1783, 0.8217, 0.7117]], "relaxed_in": "r²SCAN", "starting_structure": "a calculated one, made by putting other elements into a structure from the Materials Project or the Crystallography Open Database and relaxing it with the learned potential PET-OMat"}, "values": {"electron_mass_mₑ": 0.63, "electron_masses_by_direction_mₑ": {"in the ab plane": 0.52, "along c": 1.1}, "electron_density_of_states_mass_mₑ": 0.65, "effective_density_of_conduction_states_at_300_K_per_cm3": 1.3e+19, "conduction_bottom_at": "Γ", "distance_to_the_next_conduction_band_eV": 3.03, "hole_mass_mₑ": 11, "hole_masses_by_direction_mₑ": {"in the ab plane": 9.4, "along c": 20}, "hole_density_of_states_mass_mₑ": 15, "effective_density_of_valence_states_at_300_K_per_cm3": 1.5e+21, "valence_top_at": "Γ", "distance_to_the_next_valence_band_eV": 0.0}, "ground_state": {"method": "r²SCAN", "program": "dft", "energy_above_hull_meV_per_atom": 48, "magnetic_order": "none"}, "notes_on_the_results": {"notes": ["Two bands meet at the valence top, to within 5 meV."]}, "run_times": {"this_property": ["r²SCAN single point with band energies (14 atoms, 36 k-points, bands at 31 k-points): 12 s on 4 vCPUs (Intel Xeon).", "r²SCAN single point with band energies, 4 runs (14 atoms, 36 k-points): from 11 s (bands at 61 k-points) to 28 s (bands at 320 k-points) on 16 vCPUs, summing to 69 s.", "BoltzTraP2, band interpolation and Boltzmann transport (14 atoms, 12 bands, 210 irreducible k-points): 7 s on 4 vCPUs (Intel Xeon).", "Together these used 20 vCPU-minutes."]}}